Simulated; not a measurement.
{"formula": "Ba13Sn8Si6As22", "space_group": "I-42m", "property": "self-trapping of a carrier as a small polaron", "of": {"carrier": "electron"}, "method": {"name": "r²SCAN+rVV10 supercell at one k-point, searched from several distortions in PBEsol, with the carrier's self-interaction avoided by taking its energy from an orbital of the distorted, neutral cell and its forces from a run with a twentieth of it, and corrected for the cell's size", "program": "VASP 6.6.1, with our DFT code for the permittivities, and pydefect 0.10.1 for the correction", "known_error": "In 34 cases in oxides and halides, of which only three were free holes, it agreed with measurement on whether a carrier traps itself."}, "notes": ["The values leave out spin–orbit coupling."], "caution": "Some of these results are doubtful; see the notes after them.", "structure": {"cell": {"a": 14.488, "c": 13.624}, "sites": [["Ba", "2a", 0, 0, 0], ["Ba", "8i", 0.1675, 0.1675, 0.326], ["Ba", "16j", 0.1255, 0.367, 0.5844], ["Sn", "16j", 0.0497, 0.2279, 0.8334], ["Si", "4d", 0, 0.5, 0.25], ["Si", "8i", 0.0846, 0.0846, 0.5994], ["As", "4e", 0, 0, 0.2844], ["As", "8g", 0.1868, 0, 0.5], ["As", "8i", 0.1695, 0.1695, 0.9738], ["As", "8i", 0.1791, 0.1791, 0.6981], ["As", "16j", 0.0922, 0.3982, 0.3444]], "relaxed_in": "r²SCAN+rVV10", "starting_structure": "a measured one from the Crystallography Open Database"}, "values": {"trapping_energy_eV": null}, "ground_state": {"method": "r²SCAN+rVV10", "program": "our DFT code", "energy_above_hull_meV_per_atom": 0, "magnetic_order": "none"}, "notes_on_the_results": {"notes": ["The supercell has 49 atoms, and its images lie 12.3 Å apart. In that cell, at one mean-value k-point, away from Γ, VASP relaxed six starting distortions with PBEsol. In r²SCAN+rVV10, at that k-point, the undistorted cell's lowest empty orbital is 36% on Ba, 30% on As, 26% on Sn and 9% on Si, counting only what lies within spheres about the atoms, which would miss much of it if it is s-like. The electron's level is the energy of the lowest empty orbital of the distorted, neutral cell.", "Self-trapping energy: not settled, since from one starting structure its level reached the other band edge, which a semilocal gap puts too near, and the method can't follow it there.", "No starting structure that finished left the electron localised.", "The remaining notes are on the crystal's structure and ground state.", "At its size, the gap in r²SCAN+rVV10 is typically 20 to 40% too narrow, by our tests, and can be under half the real one."]}, "run_times": {"this_property": ["Our DFT code, r²SCAN single point (49 atoms, 2×2×2 k-mesh): 42 s on 4 vCPUs (AMD EPYC).", "Our DFT code, r²SCAN single point (49 atoms, 3×3×3 k-mesh): 23 s on 16 vCPUs (AMD EPYC).", "Our DFT code, r²SCAN single point with band energies, 3 runs (49 atoms, 2×2×2 k-mesh): from 47 s (bands at 15 k-points) to 87 s (bands at 30 k-points) on 16 vCPUs (AMD EPYC), summing to 3.6 min.", "Our DFT code, r²SCAN DFPT Γ-point phonons, permittivity and Born charges with their ground state (49 atoms, 3×3×3 k-mesh, further k-points of its own for the field's response): 40 min on 16 vCPUs (Intel Xeon).", "Our DFT code, r²SCAN DFPT Γ-point phonons with their ground state (49 atoms, 4×4×4 k-mesh): 44 min on 16 vCPUs (Intel Xeon)."]}}